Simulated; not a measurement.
{"formula": "CuCo2S4", "space_group": "Fd-3m", "property": "Bader charges", "method": {"name": "r²SCAN, with Bader's analysis of the density", "program": "our DFT code", "known_error": "In our tests on over 100 crystals, our DFT code's and VASP's mean charges of an element differed by 0.01 e in the median, and by about 0.3 e at most, in perchlorates, where our DFT code's match a calculation with all the electrons."}, "notes": ["A Bader charge is not an oxidation state: in a salt it's usually smaller, and in an alloy it also counts how the atoms share the space.", "Our own script averages the atoms' charges, and gives any maximum of the density on a bond between two like atoms of a non-metal or metalloid to those atoms.", "Electrons between the atoms, as in an electride, count as an atom's unless the density has a maximum there."], "values": {"mean_charges_e": {"Cu": 0.6, "Co": 0.79, "S": -0.55}, "mean_basin_volumes_Å3": {"Cu": 13.1, "Co": 9.0, "S": 18.4}}, "structure": {"origin_choice": 2, "cell": {"a": 9.427}, "sites": [["Cu", "8a", 0.125, 0.125, 0.125], ["Co", "16d", 0.5, 0.5, 0.5], ["S", "32e", 0.2621, 0.2621, 0.2621]], "relaxed_in": "r²SCAN", "starting_structure": "a measured one from the Crystallography Open Database"}, "ground_state": {"method": "r²SCAN", "program": "our DFT code", "energy_above_hull_meV_per_atom": 0, "magnetic_order": "none"}, "run_times": {"this_property": ["Our DFT code, r²SCAN single point with Bader charges (14 atoms, 432 k-points): 24 s on 4 vCPUs (AMD EPYC)."]}}